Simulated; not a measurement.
{"formula": "K4Nb2S11", "space_group": "Pca2_1", "property": "the gap, split-off energies, and Rashba and valley splittings of an insulator", "method": {"name": "a study of the band edges with spin–orbit coupling, starting from the crystal as relaxed in r²SCAN+rVV10", "program": "dft", "settings": {"functional": "r2SCAN"}, "run_in": "r²SCAN with spin–orbit coupling", "as_run": ["The DFT code calculated the crystal again in r²SCAN with spin–orbit coupling, self-consistently and with no atom moved."], "in_general": "The DFT code finds the band edges self-consistently with spin–orbit coupling, on the ground state's structure. A Rashba or other linear coefficient is half the slope at which the spins' branches part, from where time reversal joins them. In r²SCAN, split-off energies lie typically 5% under the measurements in Carrier and Wei (arXiv:cond-mat/0403409). One giant Rashba splitting matches Sakano's photoemission (arXiv:1205.3005). The gaps are too narrow. The DFT code gives the levels and spins. Our own scripts take their differences and slopes, and take the crystal field out of a split-off energy by Hopfield's model."}, "notes": ["The DFT code calculated the crystal again in r²SCAN with spin–orbit coupling, self-consistently and with no atom moved."], "values": {"band_gap_with_spin–orbit_coupling_in_r²SCAN_in_eV": 1.63, "split-off_energy_of_the_valence_edge_in_r²SCAN_in_eV": null, "spin_splitting_at_the_valence_edge_in_r²SCAN_in_meV": 0, "linear_coefficient_of_the_valence_edge's_spin_splitting_in_r²SCAN_in_eV_Å": 0.02, "share_of_Rashba's_pattern_in_the_valence_edge's_spins_in_r²SCAN_in_%": 0, "share_of_the_valence_edge's_spins_on_one_axis_in_r²SCAN_in_%": null, "overall_share_of_the_valence_edge's_spins_on_one_axis_in_r²SCAN_in_%": null, "split-off_energy_of_the_conduction_edge_in_r²SCAN_in_eV": null, "spin_splitting_at_the_conduction_edge_in_r²SCAN_in_meV": 5, "linear_coefficient_of_the_conduction_edge's_spin_splitting_in_r²SCAN_in_eV_Å": null, "share_of_Rashba's_pattern_in_the_conduction_edge's_spins_in_r²SCAN_in_%": null, "share_of_the_conduction_edge's_spins_on_one_axis_in_r²SCAN_in_%": null, "overall_share_of_the_conduction_edge's_spins_on_one_axis_in_r²SCAN_in_%": null, "valley_splitting_of_the_valence_edge_in_r²SCAN_in_meV": 0}, "structure": {"cell": {"a": 13.093, "b": 7.417, "c": 17.83}, "sites": [["K", "4a", 0.038, 0.2102, 0], ["K", "4a", 0.0853, 0.1824, 0.2973], ["K", "4a", 0.2121, 0.8024, 0.1504], ["K", "4a", 0.226, 0.6494, 0.8983], ["Nb", "4a", 0.0635, 0.259, 0.7453], ["Nb", "4a", 0.1211, 0.2046, 0.5562], ["S", "4a", 0.0192, 0.4737, 0.6432], ["S", "4a", 0.0221, 0.0237, 0.6498], ["S", "4a", 0.0478, 0.7609, 1.0016], ["S", "4a", 0.0608, 0.4025, 0.4502], ["S", "4a", 0.0836, 0.7463, 0.309], ["S", "4a", 0.1023, 0.5817, 0.7313], ["S", "4a", 0.1636, 0.0113, 0.8003], ["S", "4a", 0.184, 0.2559, 0.8538], ["S", "4a", 0.1904, 0.9745, 0.493], ["S", "4a", 0.2355, 0.415, 0.0725], ["S", "4a", 0.2473, 0.2347, 0.6604]], "relaxed_in": "r²SCAN+rVV10", "starting_structure": "a measured one from the Crystallography Open Database"}, "notes_on_the_results": {"notes": ["Band gap with the coupling: 1.63 eV, indirect, from the zone-boundary point k = (0, 0.5, 0) to a point near k = (0.33, 0.5, 0), against 1.64 eV without it. At the valence edge's k-point the direct gap is only 5.5 meV wider. Here k is in the reciprocal axes of the conventional cell.", "Without the coupling, neither edge is a threefold level that lies clear of the other bands, so no split-off energy is given.", "Spins at the valence edge: the band's two branches lie within 1 meV of each other. Near the zone-boundary point k = (0, 0.5, 0) they have no splitting that is linear in k, or one with a coefficient under 0.05 eV Å. The fit gives about 0.015, which is too small for this tool to resolve.", "Spins at the conduction edge: the band's two branches lie 4.8 meV apart. The edge lies 0.080 Å⁻¹ from the zone-boundary point k = (0.5, 0.5, 0), where time reversal makes them meet, and 12 meV lower than the band there. That is more than the splitting, so the edge has been moved by something else, and no linear coefficient describes it. Close to that point the band's branches part by 2αk, with α of 0.27 eV Å along [1 0 0] and next to nothing across it, which doesn't count as the edge's."]}, "run_times": {"this_calculation": ["r²SCAN single point, 2 runs (68 atoms): 29 s (6 k-points) and 45 s (45 k-points) on 16 vCPUs (AMD EPYC).", "r²SCAN single point with band energies, 2 runs (68 atoms, 6 k-points): 69 s (bands at 31 k-points) and 2.0 min (bands at 29 k-points) on 16 vCPUs.", "r²SCAN+SOC single point with band energies (68 atoms, 6 k-points, with a search for the band edges over many further k-points): 26 min on 16 vCPUs (Intel Xeon).", "Together these used 8.1 vCPU-hours."]}}